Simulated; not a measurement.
{"formula": "RbKCdSn", "space_group": "Amm2", "property": "band gap", "method": {"name": "HSE06, without phonons or spin–orbit coupling, but for the values that name the coupling", "program": "dft", "known_error": "In our tests on 27 semiconductors to which it gave under 1 eV, HSE06 missed the measured gap by 0.2 eV on average."}, "notes": ["The change that spin–orbit coupling makes to the gap is from HSE06 made self-consistent with it.", "Coordinates of k are in the reciprocal axes of the conventional cell."], "structure": {"cell": {"a": 6.593, "b": 11.199, "c": 8.676}, "sites": [["Rb", "4d", 0, 0.171, 0], ["K", "4e", 0.5, 0.1705, 0.288], ["Cd", "4c", 0.2495, 0, 0.6413], ["Sn", "2a", 0, 0, 0.3833], ["Sn", "2b", 0.5, 0, 0.8987]], "relaxed_in": "r²SCAN", "starting_structure": "a calculated one from the Open Quantum Materials Database"}, "values": {"band_gap_eV": 0.37, "gap_type": "indirect", "valence_top_at": "zone-boundary point k = (0, 1, 0)", "conduction_bottom_at": "Γ", "least_direct_gap_eV": 0.69, "least_direct_gap_at": "Γ", "band_gap_with_spin_orbit_eV": 0.38, "least_direct_gap_with_spin_orbit_eV": 0.7}, "ground_state": {"method": "r²SCAN", "program": "dft", "energy_above_hull_meV_per_atom": 5, "band_gap_eV": 0.25, "band_gap_with_spin_orbit_eV": 0.25, "magnetic_order": "none"}, "run_times": {"this_property": ["HSE06 single point with band energies, 3 runs (8 atoms): from 10 s (3×3×3 k-mesh, bands at 1 k-point) to 53 s (54 k-points, bands at 4 k-points) on 16 vCPUs (Intel Xeon), summing to 93 s.", "HSE06+SOC single point with band energies (8 atoms, 3×3×3 k-mesh, bands at 1 k-point): 39 s on 16 vCPUs (AMD EPYC).", "Together these used 35 vCPU-minutes."]}}